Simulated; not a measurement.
{"formula": "Nb12InAl3", "space_group": "Pmmm", "property": "optical response and colour of a metal", "method": {"name": "r²SCAN", "program": "dft", "known_error": "In our tests on 21 metals, its reflectance near 633 nm missed the measured one by 4 percentage points in the median, but by 19 to 28 in copper, TiN and AuAl₂, and in an earlier test by 38 in VN."}, "notes": ["The spectrum is that of independent particles, without local fields or spin–orbit coupling. The free electrons' damping isn't calculated, but taken as 0.1 eV. The transitions between bands are smeared by 0.1 eV, and their lifetimes, which would smooth peaks and dips, are left out.", "A reflectance is a flat surface's at normal incidence, and the colour is that of its mirror reflection in daylight. They and ε are means over polarisations. The film is free-standing and has that mean ε, and the sunlight is AM1.5G. The sphere is far smaller than the wavelength, and a value for a range is a mean over photon energy. The dip is the lowest clear local minimum from 390 to 750 nm, and its place is only rough.", "The lowest plasmon is taken as the first energy at which ε₁ rises through zero with an ε₂ under 2, or under 5 if that zero is sharp. The strongest peak of energy loss can lie far higher. Over 8 eV ε₁ often grazes zero, so the plasmon can be many eV wide, and another zero could have counted. Its energy hasn't been tested against measurement."], "structure": {"cell": {"a": 5.202, "b": 5.243, "c": 10.408}, "sites": [["Nb", "2i", 0.239, 0, 0], ["Nb", "2j", 0.2588, 0, 0.5], ["Nb", "2r", 0, 0.5, 0.1321], ["Nb", "2r", 0, 0.5, 0.3739], ["Nb", "4v", 0.5, 0.2451, 0.2575], ["In", "1f", 0.5, 0.5, 0], ["Al", "1h", 0.5, 0.5, 0.5], ["Al", "2q", 0, 0, 0.2499]], "relaxed_in": "r²SCAN", "starting_structure": "a calculated one from the Materials Project"}, "values": {"unscreened_plasma_energy_of_free_electrons_eV": 3.17, "polarisation_of_plasmon_and_onset": "none, as they are those of the mean ε", "lowest_plasmon_eV": 18.91, "interband_onset_eV": null, "reflectance_percent": {"450 nm": 56, "550 nm": 58, "633 nm": 60, "650 nm": 60}, "permittivity_at_633_nm": {"ε1": -1.8, "ε2": 27}, "dip_in_reflectance": {"wavelength_nm": 480, "reflectance_percent": 53}, "interband_ε2": {"0.5 eV": 125, "0.75 eV": 57, "1 eV": 34, "1.25 eV": 33, "1.5 eV": 29, "2 eV": 27, "3 eV": 21, "5 eV": 11}, "plasmonic_quality_−ε1/ε2_at_633_nm": 0.07, "colour_CIELAB": {"L*": 81, "a*": 2, "b*": 2, "C*": 3}, "sunlight_absorbed_by_an_opaque_piece_percent": 37, "daylight_through_a_10_nm_film_percent": 19, "width_of_hyperbolic_range_eV": 0.0, "absorption_of_a_small_sphere_in_water_um2_per_um3": {"400 to 700 nm": 11, "700 to 1350 nm": 4.5}, "mean_interband_ε2_from_800_to_2500_nm": 48}, "ground_state": {"method": "r²SCAN", "program": "dft", "energy_above_hull_meV_per_atom": 34, "magnetic_order": "none"}, "notes_on_the_results": {"notes": ["The free electrons' plasma energy is 3.17 eV (3.1 along a, 3.2 along b and 3.2 along c). The mean ε₁ first rises through zero at 2.49 eV, but with an ε₂ of 20 that is too damped to count as a plasmon. The lowest zero that is sharp, or has little loss, is the plasmon at 18.91 eV.", "The mean ε₂ of the transitions between bands is already over 1 at 0.3 eV, the lowest energy that is looked at, so no onset is given. A clear window, in which it stays under 1 just above the plasmon, is looked for only where the plasmon lies under 5 eV.", "At 633 nm, depending on the polarisation, it reflects 60% along a, 58% along b and 61% along c, a contrast of 3 points.", "The absorption of a small sphere of it in water has no strong, clear peak between 0.5 and 5 eV, but rises to 49 μm² per μm³ by 5 eV. The sphere's plasmon needs ε₁ near −3.5 and a small ε₂.", "From 1.70 eV to 1.85 eV, ε₁ is negative for one polarisation and positive for another, and that is the widest of several such stretches. But to count as hyperbolic it has to be larger in size than ε₂ in both, and no such range is 0.05 eV wide. Within that stretch it comes nearest at 1.80 eV, where ε is −0.41 + 28i along a, 0.05 + 27i along b and −2.4 + 29i along c."]}, "run_times": {"this_property": ["r²SCAN single point with independent-particle optics (16 atoms, 216 k-points, 236 bands, k·p interpolation between the k-points): 4.1 min on 4 vCPUs (Intel Xeon)."]}}